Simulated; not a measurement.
{"formula": "CsOsTeO6", "space_group": "Imma", "property": "refractive index and optical absorption", "method": {"name": "r²SCAN by independent particles, moved to HSE06's gap, without excitons, local fields, phonons or spin–orbit coupling", "program": "dft", "known_error": "We have no test on magnets, and in our tests on 54 other crystals with direct gaps over 1.2 eV, it missed the refractive index measured below the gap by 3% on average."}, "notes": ["Spin–orbit coupling, which is left out, may change the gap and this spectrum.", "The onsets share the error of HSE06's gap. In our one test on a magnet of a 4d or 5d metal HSE06's gap was about 2 eV wider than the measured one, and in 44 magnetic insulators of 3d metals it missed by 0.7 eV on average.", "The remaining notes are on the crystal's structure and ground state.", "With spin–orbit coupling a gap in r²SCAN is usually too narrow, so it needn't be nearer the real one than the gap without.", "The magnetic orders were compared without spin–orbit coupling, which is strong on Os, and can change which is lowest.", "r²SCAN can choose the wrong magnetic order, or give one to a crystal that really has none."], "caution": "Some of these results are doubtful; see the notes after them.", "values": {"refractive_index_at_long_wavelengths": 2.34, "electronic_permittivity": 5.5, "refractive_index_at_589_nm": 2.93, "refractive_index_at_589_nm_by_polarisation": {"along a": 3.9, "along b": 2.15, "along c": 2.41}, "birefringence_at_long_wavelengths": 0.57, "birefringence_at_589_nm": 1.75, "abbe_number": null, "onset_of_direct_absorption_at_1_per_μm_eV": 1.91, "onset_above_band_gap_eV": 0.05, "onset_of_direct_absorption_at_10_per_μm_eV": 2.19, "direct_absorption_at_589_nm_per_μm": 6.4, "efficiency_of_an_ideal_solar_cell_0.5_μm_thick_by_direct_absorption_percent": 24.1}, "structure": {"cell": {"a": 7.208, "b": 7.234, "c": 10.198}, "sites": [["Cs", "4e", 0, 0.25, 0.619], ["Os", "4c", 0.25, 0.25, 0.25], ["Te", "4a", 0, 0, 0], ["O", "4e", 0, 0.25, 0.3052], ["O", "4e", 0, 0.25, 0.9282], ["O", "16j", 0.1957, 0.0546, 0.1216]], "relaxed_in": "r²SCAN", "starting_structure": "a calculated one from the Alexandria database"}, "ground_state": {"method": "r²SCAN", "program": "dft", "energy_above_hull_meV_per_atom": 0, "magnetic_order": "antiferromagnetic"}, "notes_on_the_results": {"notes": ["Every transition is moved up by 1.13 eV, which makes the least direct gap 1.86 eV, as in HSE06. That is also its band gap.", "The transition across r²SCAN's least direct gap is weak: its Kane energy 2|p|²/m is 0.08 eV, as a mean over polarisations (0.00 along a, 0.23 along b and 0.00 along c). The first transition at that point whose mean Kane energy is 1 eV or more lies 0.74 eV higher.", "Some polarisation reaches 1 per μm at 1.87 eV, and at 2.00 eV all of them do, a spread of 0.13 eV. By axis, it is first reached at 2.00 eV along a, 1.87 eV along b and 1.90 eV along c.", "Up to 9 eV, the mean ε₂, smoothed by 0.1 eV, has peaks of 7.3 at 2.7 eV, 4.8 at 4.5 eV and 3.0 at 6.1 eV.", "Light of 589 nm lies above the direct gap, so the index there is the real part of a complex one, which we haven't tested and which can change fast with the wavelength. The mean index rises by 0.5472 from 656 to 486 nm, for an Abbe number of 3.5, which doesn't count, since the crystal absorbs at or near those wavelengths.", "Sunlight (AM1.5G) offers 18.0 mA/cm² above the band gap of 1.86 eV, of which a film 500 nm thick on a mirror, with no reflection at its front, absorbs 16.8. With only the radiative loss of a perfect absorber with that gap, a film's efficiency would be 24.1%. That is as uncertain as the absorption near the edge.", "The shift exceeds the gap that it corrects, so the strength of the absorption near the edge is uncertain. Where that absorption is strong, the index is uncertain too, even at long wavelengths. In a magnet one shift for all transitions is crude, and those within an ion's own shell, which colour many such crystals, are missing. If p, d or f levels of Os and Te form a band edge, spin–orbit coupling mixes them, which can brighten a weak or forbidden transition, though not one that parity forbids, and can shrink the spread between polarisations.", "The remaining notes are on the crystal's structure and ground state.", "The ground state's band edges weren't searched for again with spin–orbit coupling, so its gap with that may be too wide.", "Without a U, the gap in r²SCAN of a compound with moments on an open d shell can be several times too narrow."]}, "run_times": {"this_property": ["HSE06 single point with band energies (36 atoms, 18 k-points, bands at 9 k-points, spin-polarised): 78 s on 32 vCPUs (Intel Xeon).", "r²SCAN single point with independent-particle optics (36 atoms, 72 k-points, 36-point k-mesh for the optics, 286 bands, k·p interpolation between the k-points, spin-polarised): 2.8 min on 16 vCPUs (Intel Xeon).", "r²SCAN single point with independent-particle optics (36 atoms, 72 k-points, 1 k-point for the optics, 67 empty bands, spin-polarised): 2.0 min on 16 vCPUs (Intel Xeon).", "Together these used 2.0 vCPU-hours."]}}